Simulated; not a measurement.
{"formula": "TiTaCrRh", "space_group": "P4mm", "property": "orbital make-up of the electronic states", "method": {"name": "r²SCAN, with Löwdin's projections of the states", "program": "our DFT code", "known_error": "In our tests on 61 crystals, our DFT code and VASP agreed within 0.05 eV on a centre and 1 point on a share nine times in ten, but another choice of orbitals often changes a share by 10 to 60% of itself, and typically moves a centre by 0.1 eV, or by 0.3 for an early metal's d and 0.7 for a metal's p."}, "notes": ["Our DFT code projects the states on free atoms' orbitals, made orthogonal by Löwdin's method, and our own script averages over energy, so counts and shares are approximate.", "A shell's centre is the mean energy of the middle 80% of its filled states, over all its element's atoms, and its marks are the means around their 10% and 90% points. Its count includes its share of the bonds, so a formally empty shell has one too.", "Energies are from the Fermi level, and states are counted down to −12 eV, or −17 for Ti 3d, Ta 5d and Cr 3d. A shell may have gaps between its marks, so its centre is a mean and needn't be a level. Weight in a distant band can pull a mark far out, and the centre too.", "Densities of states are of both spins, and are converged to about 5%, except beside narrow peaks and in dips. Those at the Fermi level are averaged over about 0.1 eV, so beside a steep edge they take in its tail.", "The rest of the states lies in shells that aren't named, such as most elements' outer s, or in no orbital, as between the atoms. Most metals' empty p shells aren't projected on, so their neighbours' counts and shares take in part of that weight.", "These states are calculated without spin–orbit coupling, which would split Ta 5d.", "The remaining notes are on the crystal's structure and ground state.", "r²SCAN puts the magnetic metals Cr, Fe and Co too low in energy beside many of their compounds, so one that has been made can seem unstable, most of all where that element is among its competing phases."], "structure": {"cell": {"a": 3.076, "c": 6.199}, "sites": [["Ti", "1a", 0, 0, 0], ["Ta", "1a", 0, 0, 0.4717], ["Cr", "1b", 0.5, 0.5, 0.2365], ["Rh", "1b", 0.5, 0.5, 0.7421]], "relaxed_in": "r²SCAN", "starting_structure": "a calculated one from the Alexandria database"}, "values": {"filled_shells": {"Ti 3d": {"electrons_per_atom": 2.8, "centre_eV": -2.04, "lower_mark_eV": -4.3, "upper_mark_eV": -0.7}, "Ta 5d": {"electrons_per_atom": 3.9, "centre_eV": -2.84, "lower_mark_eV": -4.9, "upper_mark_eV": -0.9}, "Cr 3d": {"electrons_per_atom": 5.3, "centre_eV": -1.5, "lower_mark_eV": -3.4, "upper_mark_eV": -0.4}, "Rh 4d": {"electrons_per_atom": 8.3, "centre_eV": -3.58, "lower_mark_eV": -5.0, "upper_mark_eV": -1.7}}, "states_at_the_fermi_level_per_eV_per_atom": 0.38, "mean_states_per_eV_per_atom_in_ranges_from_the_fermi_level": {"−1.5 to 0 eV": 1.05, "−0.3 to 0 eV": 0.53, "0 to 0.3 eV": 0.49, "0 to 1.5 eV": 0.87}, "shares_at_the_fermi_level_percent": {"Cr 3d": 42, "Rh 4d": 18, "Ti 3d": 16, "Ta 5d": 14, "the rest": 10}, "states_at_the_fermi_level_per_eV_per_atom_of_its_element": {"Ti 3d": 0.25, "Ta 5d": 0.22, "Cr 3d": 0.64, "Rh 4d": 0.27}}, "ground_state": {"method": "r²SCAN", "program": "our DFT code", "energy_above_hull_meV_per_atom": 53, "magnetic_order": "none"}, "notes_on_the_results": {"notes": ["Within 1.5 eV of the Fermi level the density of states, per eV and atom and averaged over about 0.1 eV, is highest (1.58) at −1.15 eV. It stays above half of that from −2.18 to −0.58 eV, which reaches beyond those 1.5 eV. Within 1.5 eV of the Fermi level it is lowest (0.33) at +0.05 eV."]}, "run_times": {"this_property": ["Our DFT code, r²SCAN single point with density of states (4 atoms, 864 k-points, 4,851-point k-mesh for the density of states): 22 s on 4 vCPUs (AMD EPYC)."]}}